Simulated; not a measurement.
{"material": "amorphous Hf₇₇Si₁₅Zr₈ oxynitride with 22% N", "nominal_atomic_percent": {"Hf": 27.48, "N": 14.15, "O": 50.16, "Si": 5.35, "Zr": 2.86}, "how_its_cells_were_made": "The learned potential PET-MAD-S 1.6 cooled 6 melts of about 99 atoms (starting temperature 4300 to 4500 K) at 95 to 98 K/ps, with its pressure corrected to DFT's, to 45% of their starting temperature, and then to 300 K in a few ps. VASP, in r²SCAN+rVV10 without spin, then relaxed each glass's atoms and volume at 0 K. Springs kept the hot anions from pairing. So fast a quench leaves more disorder than a real glass has, and the composition may really crystallise or unmix.", "cell": "Number 5 of 6. One cell's values scatter about the glass's.", "atoms_in_the_cell": {"Hf": 27, "N": 14, "O": 49, "Si": 5, "Zr": 3}, "structure": {"method": "A learned potential's quench, last relaxed in r²SCAN+rVV10 by our DFT code.", "cubic_cell_side_angstrom": 10.676, "positions_angstrom": {"Hf": [[4.21, 0.66, 8.11], [1.29, 8.49, 8.13], [6.95, 5.96, 4.79], [8.39, 8.73, 3.92], [9.76, 1.05, 2.88], [3.94, 9.01, 0.14], [4.34, 4.91, 2.91], [3.33, 5.82, 6.03], [5.02, 8.0, 7.34], [1.99, 5.58, 0.36], [3.81, 3.07, 0.22], [1.36, 0.54, 9.98], [7.3, 8.4, 9.66], [9.0, 8.27, 7.01], [4.36, 2.32, 4.82], [6.64, 1.06, 9.91], [10.55, 0.38, 6.0], [7.08, 3.12, 1.88], [5.13, 5.97, 10.1], [2.27, 0.45, 2.29], [6.73, 10.37, 6.17], [10.44, 2.95, 0.2], [0.16, 8.93, 1.18], [9.6, 5.03, 2.84], [9.75, 6.27, 10.27], [5.67, 3.81, 7.68], [5.86, 0.35, 2.84]], "N": [[5.24, 7.01, 5.5], [6.47, 9.3, 4.05], [5.2, 7.88, 9.39], [2.2, 9.51, 1.15], [0.46, 1.07, 1.31], [5.87, 6.35, 2.93], [3.07, 6.53, 3.89], [0.8, 0.16, 3.99], [8.75, 9.95, 5.6], [0.92, 6.59, 9.49], [8.46, 6.83, 2.98], [7.02, 8.74, 7.54], [9.63, 4.4, 9.27], [2.01, 4.36, 6.97]], "O": [[3.14, 9.45, 3.94], [1.62, 3.49, 10.48], [5.01, 2.51, 9.28], [3.67, 6.9, 0.66], [1.59, 9.72, 6.21], [7.72, 2.99, 7.84], [8.31, 7.23, 5.46], [9.22, 7.92, 0.51], [8.68, 7.16, 8.76], [10.49, 1.59, 9.47], [5.02, 9.4, 1.81], [2.77, 9.81, 8.94], [7.69, 10.18, 10.35], [0.84, 8.13, 4.2], [2.91, 7.49, 7.18], [7.68, 1.21, 2.56], [2.87, 4.24, 1.82], [1.13, 7.12, 1.85], [8.13, 4.23, 4.01], [5.63, 3.31, 3.3], [9.4, 1.79, 4.8], [3.52, 4.81, 9.84], [4.66, 9.91, 6.7], [4.04, 4.3, 4.88], [2.97, 1.29, 0.48], [5.36, 4.37, 0.99], [0.4, 9.41, 9.94], [0.15, 7.16, 6.99], [3.98, 1.21, 3.14], [6.74, 7.03, 0.49], [10.34, 9.72, 7.63], [0.22, 2.21, 6.84], [9.41, 9.73, 2.49], [0.52, 5.53, 3.87], [6.77, 4.81, 9.25], [9.59, 4.77, 6.32], [4.97, 10.58, 9.86], [4.77, 5.59, 7.69], [6.03, 1.12, 4.83], [2.48, 2.0, 5.53], [4.67, 2.32, 6.81], [10.65, 5.05, 1.03], [2.39, 1.68, 8.19], [5.75, 1.7, 1.06], [9.42, 3.02, 2.11], [7.91, 2.72, 10.47], [6.45, 0.77, 7.88], [7.92, 4.99, 1.35], [6.66, 4.35, 6.0]], "Si": [[1.67, 9.49, 4.61], [7.23, 6.41, 1.89], [1.45, 6.79, 3.45], [8.08, 3.81, 9.21], [1.82, 2.63, 6.89]], "Zr": [[0.31, 5.25, 7.67], [4.69, 8.05, 3.71], [8.54, 3.29, 5.86]]}}, "density": {"method": "The volume that VASP's r²SCAN+rVV10 gave after the learned potential's quench.", "known_error": "It was 4% from the measured density (root mean square) in 45 oxide glasses and dense films.", "g_per_cm3": 8.48}, "thermal_conductivity": {"method": "Calculated by the harmonic theory of Allen and Feldman, in r²SCAN+rVV10 without spin, by our plane-wave PAW DFT code. That relaxed the cell's atoms again at its volume, to 0.003 eV/Å, and found its force constants by perturbation theory, at 500 eV and Γ. They were interpolated to 4×4×4 wavevectors, with the long-ranged forces of the Born charges. A mode's diffusivity sums its couplings to the others by the heat flux, and we gave that sum's delta function a Gaussian's standard deviation of 1.2 meV, which is four spacings of the lower half of the modes. The modes have Bose–Einstein statistics, and the structure is frozen at every temperature. Anharmonicity, the long free paths of sound waves, any electrons' heat and a film's interfaces are left out.", "known_error": "It usually reads low, and it failed its check on films. For about 55 bulk oxide glasses at room temperature, it gave a median 0.8 of the measured value, and 0.65 to 1.1 for eight in ten. About a quarter of those were measured as diffusivities, which we multiplied by our own heat capacities. For 19 oxide and nitride films the median was 0.8 too, but that range was 0.5 to 1.6, and it predicted the changes between one laboratory's films no better than assuming none. In–Zn and In–Ga–Zn oxides read 0.45 to 0.75, and no oxide of Hf or Zr could be checked. Other temperatures are nearly unchecked, and the cold values can be much lower still, as Si₃N₄'s was at 100 K.", "at_300_k_w_per_m_k": 0.781, "along_x_y_and_z_at_300_k_w_per_m_k": [0.781, 0.801, 0.761], "by_temperature_w_per_m_k": {"100 K": 0.38, "150 K": 0.523, "200 K": 0.635, "250 K": 0.719, "300 K": 0.781, "400 K": 0.859, "500 K": 0.904, "600 K": 0.931}}, "dielectric_response": {"method": "Perturbation theory in r²SCAN+rVV10 by our DFT code, on a shifted 2×2×2 mesh, with the ions' part from the harmonic modes at Γ. One soft mode can dominate that part in a cell.", "known_error": "These weren't themselves checked against measurements. In 356 oxide cells both constants were a median 2% above those of a method in VASP, whose static constant erred by about 25% against measured oxides. That one was 1.6 to 1.8 times too high for five of nine films with much La or Zr, and only 0.4 to 0.6 of the four highest measured constants, those of Nb₂O₅, SrTa₂O₆, LaLuO₃ and a bismuth borate.", "electronic_dielectric_constant": 4.78, "static_dielectric_constant": 20.5, "mean_born_charges_e": {"Hf": 4.88, "N": -3.02, "O": -2.48, "Si": 3.49, "Zr": 4.9}}, "run_times": ["r²SCAN+rVV10 relaxation, perturbation theory with a field and Allen–Feldman sums in our DFT code (98 atoms): 818 s on 16 vCPUs (AMD EPYC)."]}